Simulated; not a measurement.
{"series": "CH₃OH splitting across Si–H in amorphous films", "what_changes": "the film", "about": "These values are gathered from the members' own records, and the series may have further members that aren't given here. A pair of members is compared in the methods that have both. The methods disagree on it if two put it in opposite orders, each by more than any stated margin, and it's otherwise too close to tell if one is within that margin. Signs are counted likewise. A percentage is null where the mean size is within the margin. Agreement between methods doesn't show that they're right.", "quantities": [{"quantity": "the lowest top over the free gas, in eV", "methods_and_checks": ["Plane-wave PAW DFT in VASP 6.6.1, at Γ, in periodic amorphous cells with no surface, which a learned potential quenched or annealed and DFT relaxed. The learned potential PET-MAD searched the bonds, and r²SCAN+rVV10 repeated a few. The other methods are single points at its structures. A molecule H–Y splits across a bond M–X, to give M–Y and X–H. It reacts, with no second one to help it, and energies have no zero-point term. A top is a path's highest saddle, and its barrier counts from the lowest minimum found before it, inside the film. A lowest value is among the few bonds that DFT repeated, and a typical one is a mean over about three near the potential's median. Energies over the free gas include the strain of making room in a cell of fixed volume, which a surface would spare, and which can outweigh the bonds' own energies in a dense film or for a large molecule. At a metal, Y usually ends among several cations, of which M is only one and needn't be the nearest, so a film's different bonds can give much the same products. In a silicate X may have no second Si, so that the reaction there cuts no bridge between two Si. These reactions missed our thin check against measurements: the lowest energies of reaction were about 1.1 eV (530%) too low, the measured ones lay between our lowest and typical ones, and one of three orders was wrong. In small molecules all four functionals put such tops about 0.2 eV (15%) under CCSD(T)'s, so their agreement doesn't bound the error. A typical value is also unsure by about 0.2 eV (11 to 27%), from the choice of bonds. In films with a metal, a harder search moved values by up to 0.4 eV (about half their size), and a large molecule's typical ones by far more."], "members": [{"member": "hydrogenated amorphous silicon carbide (SiC:H) with 42% H", "r²SCAN+rVV10": 1.08, "r²SCAN": 1.48, "rev-vdW-DF2": 1.11, "PBE0-D3(BJ)": 1.13}, {"member": "hydrogenated amorphous silicon carbonitride (SiCN:H) with 39% H", "r²SCAN+rVV10": 0.87, "r²SCAN": 1.23, "rev-vdW-DF2": 0.89, "PBE0-D3(BJ)": 0.97}, {"member": "hydrogenated amorphous silicon nitride (SiN:H) with 20% H", "r²SCAN+rVV10": 0.66, "r²SCAN": 1.06, "rev-vdW-DF2": 0.68, "PBE0-D3(BJ)": 0.72}, {"member": "hydrogenated amorphous silicon, with 10% H", "r²SCAN+rVV10": 1.17, "r²SCAN": 1.56, "rev-vdW-DF2": 1.13, "PBE0-D3(BJ)": 1.21}], "agreement": {"margin": 0.1, "all methods": {"on_each_member's_sign": {"agree": 4, "disagree": 0}, "on_each_pair's_order": {"agree": 5, "disagree": 0, "too_close_to_tell": 1}}, "r²SCAN against r²SCAN+rVV10": {"on_each_member's_sign": {"agree": 4, "disagree": 0}, "on_each_pair's_order": {"agree": 5, "disagree": 0, "too_close_to_tell": 1}, "mean_difference": 0.388, "mean_absolute_difference_as_percent_of_the_mean_size": 41.0, "mean_absolute_difference_in_changes_between_members_as_percent_of_their_mean_size": 7.5}, "rev-vdW-DF2 against r²SCAN+rVV10": {"on_each_member's_sign": {"agree": 4, "disagree": 0}, "on_each_pair's_order": {"agree": 5, "disagree": 0, "too_close_to_tell": 1}, "mean_difference": 0.0075, "mean_absolute_difference_as_percent_of_the_mean_size": 2.9, "mean_absolute_difference_in_changes_between_members_as_percent_of_their_mean_size": 12.1}, "PBE0-D3(BJ) against r²SCAN+rVV10": {"on_each_member's_sign": {"agree": 4, "disagree": 0}, "on_each_pair's_order": {"agree": 5, "disagree": 0, "too_close_to_tell": 1}, "mean_difference": 0.0625, "mean_absolute_difference_as_percent_of_the_mean_size": 6.6, "mean_absolute_difference_in_changes_between_members_as_percent_of_their_mean_size": 10.9}}}, {"quantity": "the barrier at the bond with the lowest top, in eV", "methods_and_checks": ["Plane-wave PAW DFT in VASP 6.6.1, at Γ, in periodic amorphous cells with no surface, which a learned potential quenched or annealed and DFT relaxed. The learned potential PET-MAD searched the bonds, and r²SCAN+rVV10 repeated a few. The other methods are single points at its structures. A molecule H–Y splits across a bond M–X, to give M–Y and X–H. It reacts, with no second one to help it, and energies have no zero-point term. A top is a path's highest saddle, and its barrier counts from the lowest minimum found before it, inside the film. A lowest value is among the few bonds that DFT repeated, and a typical one is a mean over about three near the potential's median. Energies over the free gas include the strain of making room in a cell of fixed volume, which a surface would spare, and which can outweigh the bonds' own energies in a dense film or for a large molecule. At a metal, Y usually ends among several cations, of which M is only one and needn't be the nearest, so a film's different bonds can give much the same products. In a silicate X may have no second Si, so that the reaction there cuts no bridge between two Si. These reactions missed our thin check against measurements: the lowest energies of reaction were about 1.1 eV (530%) too low, the measured ones lay between our lowest and typical ones, and one of three orders was wrong. In small molecules all four functionals put such tops about 0.2 eV (15%) under CCSD(T)'s, so their agreement doesn't bound the error. A typical value is also unsure by about 0.2 eV (11 to 27%), from the choice of bonds. In films with a metal, a harder search moved values by up to 0.4 eV (about half their size), and a large molecule's typical ones by far more."], "members": [{"member": "hydrogenated amorphous silicon carbide (SiC:H) with 42% H", "r²SCAN+rVV10": 1.57, "r²SCAN": 1.59, "rev-vdW-DF2": 1.53, "PBE0-D3(BJ)": 1.58}, {"member": "hydrogenated amorphous silicon carbonitride (SiCN:H) with 39% H", "r²SCAN+rVV10": 1.47, "r²SCAN": 1.53, "rev-vdW-DF2": 1.45, "PBE0-D3(BJ)": 1.54}, {"member": "hydrogenated amorphous silicon nitride (SiN:H) with 20% H", "r²SCAN+rVV10": 1.52, "r²SCAN": 1.54, "rev-vdW-DF2": 1.53, "PBE0-D3(BJ)": 1.56}, {"member": "hydrogenated amorphous silicon, with 10% H", "r²SCAN+rVV10": 1.61, "r²SCAN": 1.61, "rev-vdW-DF2": 1.55, "PBE0-D3(BJ)": 1.8}], "agreement": {"margin": 0.1, "all methods": {"on_each_member's_sign": {"agree": 4, "disagree": 0}, "on_each_pair's_order": {"agree": 0, "disagree": 0, "too_close_to_tell": 6}}, "r²SCAN against r²SCAN+rVV10": {"on_each_member's_sign": {"agree": 4, "disagree": 0}, "on_each_pair's_order": {"agree": 0, "disagree": 0, "too_close_to_tell": 6}, "mean_difference": 0.025, "mean_absolute_difference_as_percent_of_the_mean_size": 1.6, "mean_absolute_difference_in_changes_between_members_as_percent_of_their_mean_size": null}, "rev-vdW-DF2 against r²SCAN+rVV10": {"on_each_member's_sign": {"agree": 4, "disagree": 0}, "on_each_pair's_order": {"agree": 0, "disagree": 0, "too_close_to_tell": 6}, "mean_difference": -0.0275, "mean_absolute_difference_as_percent_of_the_mean_size": 2.1, "mean_absolute_difference_in_changes_between_members_as_percent_of_their_mean_size": null}, "PBE0-D3(BJ) against r²SCAN+rVV10": {"on_each_member's_sign": {"agree": 4, "disagree": 0}, "on_each_pair's_order": {"agree": 1, "disagree": 0, "too_close_to_tell": 5}, "mean_difference": 0.0775, "mean_absolute_difference_as_percent_of_the_mean_size": 5.0, "mean_absolute_difference_in_changes_between_members_as_percent_of_their_mean_size": null}}}, {"quantity": "the lowest energy of reaction, in eV", "methods_and_checks": ["Plane-wave PAW DFT in VASP 6.6.1, at Γ, in periodic amorphous cells with no surface, which a learned potential quenched or annealed and DFT relaxed. The learned potential PET-MAD searched the bonds, and r²SCAN+rVV10 repeated a few. The other methods are single points at its structures. A molecule H–Y splits across a bond M–X, to give M–Y and X–H. It reacts, with no second one to help it, and energies have no zero-point term. A top is a path's highest saddle, and its barrier counts from the lowest minimum found before it, inside the film. A lowest value is among the few bonds that DFT repeated, and a typical one is a mean over about three near the potential's median. Energies over the free gas include the strain of making room in a cell of fixed volume, which a surface would spare, and which can outweigh the bonds' own energies in a dense film or for a large molecule. At a metal, Y usually ends among several cations, of which M is only one and needn't be the nearest, so a film's different bonds can give much the same products. In a silicate X may have no second Si, so that the reaction there cuts no bridge between two Si. These reactions missed our thin check against measurements: the lowest energies of reaction were about 1.1 eV (530%) too low, the measured ones lay between our lowest and typical ones, and one of three orders was wrong. In small molecules all four functionals put such tops about 0.2 eV (15%) under CCSD(T)'s, so their agreement doesn't bound the error. A typical value is also unsure by about 0.2 eV (11 to 27%), from the choice of bonds. In films with a metal, a harder search moved values by up to 0.4 eV (about half their size), and a large molecule's typical ones by far more."], "members": [{"member": "hydrogenated amorphous silicon carbide (SiC:H) with 42% H", "r²SCAN+rVV10": -1.08, "r²SCAN": -0.78, "rev-vdW-DF2": -0.99, "PBE0-D3(BJ)": -0.91}, {"member": "hydrogenated amorphous silicon carbonitride (SiCN:H) with 39% H", "r²SCAN+rVV10": -1.27, "r²SCAN": -1.03, "rev-vdW-DF2": -1.21, "PBE0-D3(BJ)": -1.11}, {"member": "hydrogenated amorphous silicon nitride (SiN:H) with 20% H", "r²SCAN+rVV10": -1.57, "r²SCAN": -1.24, "rev-vdW-DF2": -1.49, "PBE0-D3(BJ)": -1.44}, {"member": "hydrogenated amorphous silicon, with 10% H", "r²SCAN+rVV10": -0.81, "r²SCAN": -0.52, "rev-vdW-DF2": -0.79, "PBE0-D3(BJ)": -0.7}], "agreement": {"margin": 0.1, "all methods": {"on_each_member's_sign": {"agree": 4, "disagree": 0}, "on_each_pair's_order": {"agree": 6, "disagree": 0}}, "r²SCAN against r²SCAN+rVV10": {"on_each_member's_sign": {"agree": 4, "disagree": 0}, "on_each_pair's_order": {"agree": 6, "disagree": 0}, "mean_difference": 0.29, "mean_absolute_difference_as_percent_of_the_mean_size": 24.5, "mean_absolute_difference_in_changes_between_members_as_percent_of_their_mean_size": 11.3}, "rev-vdW-DF2 against r²SCAN+rVV10": {"on_each_member's_sign": {"agree": 4, "disagree": 0}, "on_each_pair's_order": {"agree": 6, "disagree": 0}, "mean_difference": 0.0625, "mean_absolute_difference_as_percent_of_the_mean_size": 5.3, "mean_absolute_difference_in_changes_between_members_as_percent_of_their_mean_size": 9.3}, "PBE0-D3(BJ) against r²SCAN+rVV10": {"on_each_member's_sign": {"agree": 4, "disagree": 0}, "on_each_pair's_order": {"agree": 6, "disagree": 0}, "mean_difference": 0.143, "mean_absolute_difference_as_percent_of_the_mean_size": 12.1, "mean_absolute_difference_in_changes_between_members_as_percent_of_their_mean_size": 8.5}}}, {"quantity": "a typical top over the free gas, in eV", "methods_and_checks": ["Plane-wave PAW DFT in VASP 6.6.1, at Γ, in periodic amorphous cells with no surface, which a learned potential quenched or annealed and DFT relaxed. The learned potential PET-MAD searched the bonds, and r²SCAN+rVV10 repeated a few. The other methods are single points at its structures. A molecule H–Y splits across a bond M–X, to give M–Y and X–H. It reacts, with no second one to help it, and energies have no zero-point term. A top is a path's highest saddle, and its barrier counts from the lowest minimum found before it, inside the film. A lowest value is among the few bonds that DFT repeated, and a typical one is a mean over about three near the potential's median. Energies over the free gas include the strain of making room in a cell of fixed volume, which a surface would spare, and which can outweigh the bonds' own energies in a dense film or for a large molecule. At a metal, Y usually ends among several cations, of which M is only one and needn't be the nearest, so a film's different bonds can give much the same products. In a silicate X may have no second Si, so that the reaction there cuts no bridge between two Si. These reactions missed our thin check against measurements: the lowest energies of reaction were about 1.1 eV (530%) too low, the measured ones lay between our lowest and typical ones, and one of three orders was wrong. In small molecules all four functionals put such tops about 0.2 eV (15%) under CCSD(T)'s, so their agreement doesn't bound the error. A typical value is also unsure by about 0.2 eV (11 to 27%), from the choice of bonds. In films with a metal, a harder search moved values by up to 0.4 eV (about half their size), and a large molecule's typical ones by far more."], "members": [{"member": "hydrogenated amorphous silicon carbide (SiC:H) with 42% H", "note": "It's over 3 bonds.", "r²SCAN+rVV10": 2.49, "r²SCAN": 2.92, "rev-vdW-DF2": 2.5, "PBE0-D3(BJ)": 2.5}, {"member": "hydrogenated amorphous silicon carbonitride (SiCN:H) with 39% H", "note": "It's over 3 bonds.", "r²SCAN+rVV10": 1.36, "r²SCAN": 1.73, "rev-vdW-DF2": 1.37, "PBE0-D3(BJ)": 1.47}, {"member": "hydrogenated amorphous silicon nitride (SiN:H) with 20% H", "note": "It's over 3 bonds.", "r²SCAN+rVV10": 1.92, "r²SCAN": 2.39, "rev-vdW-DF2": 1.98, "PBE0-D3(BJ)": 1.93}, {"member": "hydrogenated amorphous silicon, with 10% H", "note": "It's over 3 bonds.", "r²SCAN+rVV10": 2.05, "r²SCAN": 2.44, "rev-vdW-DF2": 1.95, "PBE0-D3(BJ)": 1.98}], "agreement": {"margin": 0.1, "all methods": {"on_each_member's_sign": {"agree": 4, "disagree": 0}, "on_each_pair's_order": {"agree": 5, "disagree": 0, "too_close_to_tell": 1}}, "r²SCAN against r²SCAN+rVV10": {"on_each_member's_sign": {"agree": 4, "disagree": 0}, "on_each_pair's_order": {"agree": 5, "disagree": 0, "too_close_to_tell": 1}, "mean_difference": 0.415, "mean_absolute_difference_as_percent_of_the_mean_size": 21.2, "mean_absolute_difference_in_changes_between_members_as_percent_of_their_mean_size": 9.7}, "rev-vdW-DF2 against r²SCAN+rVV10": {"on_each_member's_sign": {"agree": 4, "disagree": 0}, "on_each_pair's_order": {"agree": 5, "disagree": 0, "too_close_to_tell": 1}, "mean_difference": -0.005, "mean_absolute_difference_as_percent_of_the_mean_size": 2.3, "mean_absolute_difference_in_changes_between_members_as_percent_of_their_mean_size": 13.6}, "PBE0-D3(BJ) against r²SCAN+rVV10": {"on_each_member's_sign": {"agree": 4, "disagree": 0}, "on_each_pair's_order": {"agree": 5, "disagree": 0, "too_close_to_tell": 1}, "mean_difference": 0.015, "mean_absolute_difference_as_percent_of_the_mean_size": 2.6, "mean_absolute_difference_in_changes_between_members_as_percent_of_their_mean_size": 15.3}}}, {"quantity": "a typical barrier, in eV", "methods_and_checks": ["Plane-wave PAW DFT in VASP 6.6.1, at Γ, in periodic amorphous cells with no surface, which a learned potential quenched or annealed and DFT relaxed. The learned potential PET-MAD searched the bonds, and r²SCAN+rVV10 repeated a few. The other methods are single points at its structures. A molecule H–Y splits across a bond M–X, to give M–Y and X–H. It reacts, with no second one to help it, and energies have no zero-point term. A top is a path's highest saddle, and its barrier counts from the lowest minimum found before it, inside the film. A lowest value is among the few bonds that DFT repeated, and a typical one is a mean over about three near the potential's median. Energies over the free gas include the strain of making room in a cell of fixed volume, which a surface would spare, and which can outweigh the bonds' own energies in a dense film or for a large molecule. At a metal, Y usually ends among several cations, of which M is only one and needn't be the nearest, so a film's different bonds can give much the same products. In a silicate X may have no second Si, so that the reaction there cuts no bridge between two Si. These reactions missed our thin check against measurements: the lowest energies of reaction were about 1.1 eV (530%) too low, the measured ones lay between our lowest and typical ones, and one of three orders was wrong. In small molecules all four functionals put such tops about 0.2 eV (15%) under CCSD(T)'s, so their agreement doesn't bound the error. A typical value is also unsure by about 0.2 eV (11 to 27%), from the choice of bonds. In films with a metal, a harder search moved values by up to 0.4 eV (about half their size), and a large molecule's typical ones by far more."], "members": [{"member": "hydrogenated amorphous silicon carbide (SiC:H) with 42% H", "note": "It's over 3 bonds.", "r²SCAN+rVV10": 2.3, "r²SCAN": 2.3, "rev-vdW-DF2": 2.17, "PBE0-D3(BJ)": 2.31}, {"member": "hydrogenated amorphous silicon carbonitride (SiCN:H) with 39% H", "note": "It's over 3 bonds.", "r²SCAN+rVV10": 1.99, "r²SCAN": 2.01, "rev-vdW-DF2": 1.95, "PBE0-D3(BJ)": 2.07}, {"member": "hydrogenated amorphous silicon nitride (SiN:H) with 20% H", "note": "It's over 3 bonds.", "r²SCAN+rVV10": 2.1, "r²SCAN": 2.13, "rev-vdW-DF2": 2.02, "PBE0-D3(BJ)": 2.16}, {"member": "hydrogenated amorphous silicon, with 10% H", "note": "It's over 3 bonds.", "r²SCAN+rVV10": 2.45, "r²SCAN": 2.45, "rev-vdW-DF2": 2.31, "PBE0-D3(BJ)": 2.44}], "agreement": {"margin": 0.1, "all methods": {"on_each_member's_sign": {"agree": 4, "disagree": 0}, "on_each_pair's_order": {"agree": 5, "disagree": 0, "too_close_to_tell": 1}}, "r²SCAN against r²SCAN+rVV10": {"on_each_member's_sign": {"agree": 4, "disagree": 0}, "on_each_pair's_order": {"agree": 6, "disagree": 0}, "mean_difference": 0.0125, "mean_absolute_difference_as_percent_of_the_mean_size": 0.6, "mean_absolute_difference_in_changes_between_members_as_percent_of_their_mean_size": 7.0}, "rev-vdW-DF2 against r²SCAN+rVV10": {"on_each_member's_sign": {"agree": 4, "disagree": 0}, "on_each_pair's_order": {"agree": 5, "disagree": 0, "too_close_to_tell": 1}, "mean_difference": -0.0975, "mean_absolute_difference_as_percent_of_the_mean_size": 4.4, "mean_absolute_difference_in_changes_between_members_as_percent_of_their_mean_size": 22.2}, "PBE0-D3(BJ) against r²SCAN+rVV10": {"on_each_member's_sign": {"agree": 4, "disagree": 0}, "on_each_pair's_order": {"agree": 5, "disagree": 0, "too_close_to_tell": 1}, "mean_difference": 0.035, "mean_absolute_difference_as_percent_of_the_mean_size": 1.8, "mean_absolute_difference_in_changes_between_members_as_percent_of_their_mean_size": 20.3}}}, {"quantity": "a typical energy of reaction, in eV", "methods_and_checks": ["Plane-wave PAW DFT in VASP 6.6.1, at Γ, in periodic amorphous cells with no surface, which a learned potential quenched or annealed and DFT relaxed. The learned potential PET-MAD searched the bonds, and r²SCAN+rVV10 repeated a few. The other methods are single points at its structures. A molecule H–Y splits across a bond M–X, to give M–Y and X–H. It reacts, with no second one to help it, and energies have no zero-point term. A top is a path's highest saddle, and its barrier counts from the lowest minimum found before it, inside the film. A lowest value is among the few bonds that DFT repeated, and a typical one is a mean over about three near the potential's median. Energies over the free gas include the strain of making room in a cell of fixed volume, which a surface would spare, and which can outweigh the bonds' own energies in a dense film or for a large molecule. At a metal, Y usually ends among several cations, of which M is only one and needn't be the nearest, so a film's different bonds can give much the same products. In a silicate X may have no second Si, so that the reaction there cuts no bridge between two Si. These reactions missed our thin check against measurements: the lowest energies of reaction were about 1.1 eV (530%) too low, the measured ones lay between our lowest and typical ones, and one of three orders was wrong. In small molecules all four functionals put such tops about 0.2 eV (15%) under CCSD(T)'s, so their agreement doesn't bound the error. A typical value is also unsure by about 0.2 eV (11 to 27%), from the choice of bonds. In films with a metal, a harder search moved values by up to 0.4 eV (about half their size), and a large molecule's typical ones by far more."], "members": [{"member": "hydrogenated amorphous silicon carbide (SiC:H) with 42% H", "note": "It's over 3 bonds.", "r²SCAN+rVV10": -0.06, "r²SCAN": 0.27, "rev-vdW-DF2": 0.06, "PBE0-D3(BJ)": 0.02}, {"member": "hydrogenated amorphous silicon carbonitride (SiCN:H) with 39% H", "note": "It's over 3 bonds.", "r²SCAN+rVV10": -1.06, "r²SCAN": -0.78, "rev-vdW-DF2": -0.97, "PBE0-D3(BJ)": -0.91}, {"member": "hydrogenated amorphous silicon nitride (SiN:H) with 20% H", "note": "It's over 3 bonds.", "r²SCAN+rVV10": -0.62, "r²SCAN": -0.28, "rev-vdW-DF2": -0.43, "PBE0-D3(BJ)": -0.55}, {"member": "hydrogenated amorphous silicon, with 10% H", "note": "It's over 3 bonds.", "r²SCAN+rVV10": -0.02, "r²SCAN": 0.27, "rev-vdW-DF2": -0.02, "PBE0-D3(BJ)": 0.01}], "agreement": {"margin": 0.1, "all methods": {"on_each_member's_sign": {"agree": 2, "disagree": 0, "too_close_to_tell": 2}, "on_each_pair's_order": {"agree": 5, "disagree": 0, "too_close_to_tell": 1}}, "r²SCAN against r²SCAN+rVV10": {"on_each_member's_sign": {"agree": 2, "disagree": 0, "too_close_to_tell": 2}, "on_each_pair's_order": {"agree": 5, "disagree": 0, "too_close_to_tell": 1}, "mean_difference": 0.31, "mean_absolute_difference_as_percent_of_the_mean_size": 70.5, "mean_absolute_difference_in_changes_between_members_as_percent_of_their_mean_size": 6.0}, "rev-vdW-DF2 against r²SCAN+rVV10": {"on_each_member's_sign": {"agree": 2, "disagree": 0, "too_close_to_tell": 2}, "on_each_pair's_order": {"agree": 5, "disagree": 0, "too_close_to_tell": 1}, "mean_difference": 0.1, "mean_absolute_difference_as_percent_of_the_mean_size": 22.7, "mean_absolute_difference_in_changes_between_members_as_percent_of_their_mean_size": 16.3}, "PBE0-D3(BJ) against r²SCAN+rVV10": {"on_each_member's_sign": {"agree": 2, "disagree": 0, "too_close_to_tell": 2}, "on_each_pair's_order": {"agree": 5, "disagree": 0, "too_close_to_tell": 1}, "mean_difference": 0.0825, "mean_absolute_difference_as_percent_of_the_mean_size": 18.7, "mean_absolute_difference_in_changes_between_members_as_percent_of_their_mean_size": 10.1}}}]}